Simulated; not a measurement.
{"formula": "RbU3O9", "space_group": "Cmmm", "property": "magnetic ordering temperature, exchange couplings and magnons", "method": {"name": "r²SCAN+U (U = 1 eV on uranium) fit to collinear orders' energies, with a classical Monte Carlo", "program": "The DFT code and UppASD 6.0.2", "known_error": "Our tests had too few crystals with such spins to give its error."}, "notes": ["The couplings are from the energies of collinear orders, with the relaxed crystal held. 12 runs were made, in cells of up to 52 atoms. The k-meshes have 12 to 27 points.", "The Curie–Weiss temperature is much rougher than an ordering temperature, and can have the wrong sign where couplings compete.", "With the same couplings, quantum spins S would have mean-field and Curie–Weiss temperatures (S + 1)/S times as large as these classical ones.", "With a U the couplings and magnons may still be too strong. Classical spins order too low, which can hide that in the temperature.", "An element's sites are numbered as they come in the structure.", "The remaining notes are on the crystal's structure and ground state.", "The ground state's moments on uranium are the spins alone, without the orbital moments that spin–orbit coupling brings. The real moments on uranium, and their order, may be quite different, or they may vanish.", "In our tests on UO₂, CeO₂ and CeF₃, the gap in r²SCAN+U was about 1 to 3 eV too narrow (against the measured gaps in Chen and Kaltsoyannis, J. Phys. Chem. C 126, 11426, 2022; Lukens et al., Chemical Science, 2023; and Itoh et al., Journal of Luminescence, 2009).", "With spin–orbit coupling a gap in r²SCAN+U is usually too narrow, so it needn't be nearer the real one than the gap without.", "r²SCAN+U can choose the wrong magnetic order, or give one to a crystal that really has none.", "With a U, an order of the f orbitals can distort a crystal far more than it really does."], "caution": "Some of these results are doubtful; see the notes after them.", "structure": {"cell": {"a": 8.109, "b": 13.84, "c": 4.172}, "sites": [["Rb", "2a", 0, 0, 0], ["U", "2c", 0.5, 0, 0.5], ["U", "4f", 0.25, 0.25, 0.5], ["O", "2b", 0.5, 0, 0], ["O", "4e", 0.25, 0.25, 0], ["O", "4j", 0, 0.21, 0.5], ["O", "8q", 0.1978, 0.3936, 0.5]], "relaxed_in": "r²SCAN+U (U = 1 eV on uranium)", "starting_structure": "a calculated one from the Alexandria database"}, "values": {"neel_temperature_K": null}, "ground_state": {"method": "r²SCAN+U", "program": "dft", "energy_above_hull_meV_per_atom": 20, "magnetic_order": "antiferromagnetic"}, "notes_on_the_results": {"notes": ["Because of the f moments of U, none of the figures below is given as a value.", "They are fitted to E = −Σ J e·e over pairs of unit vectors, so a positive J favours parallel spins. There are 4 couplings, out to 8.3 Å, which take in those of longer bonds. Of the couplings, 1 is too small to tell from none, and taken as none. The fit misses the energies by 0.00 meV per spin, where those energies span 8.3 meV per spin. The spins are U1 1.0 μB, by the orders' net moments. Spin–orbit coupling is left out, and the functional describes the f moments of U badly, so what follows may be far from the truth.", "The chief couplings in meV, each with the first atom's number of such neighbours and how their spins lie: U1–U1 −4.04 (2 at 4.17 Å, opposed), +0.05 (4 at 8.02 Å, parallel), +0.07 (2 at 8.34 Å, parallel).", "All of one atom's couplings add up to: U1 +8.44 meV. In such a sum each counts as positive where it favours this order. In the model, parallel spins lie 8.1 meV per spin above this order, with the structure held.", "In the model this order is stable against every small turn, so no spiral, canting or other order lies lower.", "In a classical Monte Carlo (UppASD) it orders at 7.2 K, against 33 K in mean field. Its couplings of over a twentieth of the strongest join the spins only into chains. The Monte Carlo's figure then rests on what little holds the order together, and on the shape of the sample that was simulated, so it isn't given as a value. Whether and where the real crystal orders would also depend on quantum fluctuations and on the anisotropy, which is left out. The Curie–Weiss temperature is −30 K for these classical spins.", "Magnons, by UppASD's linear spin-wave theory without anisotropy: their band is 18 meV wide, and long waves travel at 11 km/s in the fastest direction and 1.6 in the slowest.", "The remaining notes are on the crystal's structure and ground state.", "The crystal's relaxation began in space group P6/mmm with 13 atoms in the primitive cell, and didn't keep that symmetry."]}, "run_times": {"this_property": ["r²SCAN+U single point, 2 runs (26 atoms, 3×3×3 k-mesh, spin-polarised): 2.0 to 2.1 min each on 4 vCPUs (Intel Xeon).", "r²SCAN+U single point, 10 runs (52 atoms, spin-polarised): from 1.7 min (12 k-points) to 4.3 min (18 k-points) on 16 vCPUs (Intel Xeon), summing to 25 min.", "UppASD, classical Heisenberg Monte Carlo temperature scan with the model's ground state and spin waves (2 spins and 8 couplings per cell, supercells of some thousands of spins): 30 s on 16 vCPUs (AMD EPYC).", "Together these used 7.2 vCPU-hours."]}}